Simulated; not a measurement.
{"formula": "NbN", "space_group": "Fm-3m", "property": "surface energy and work function", "of": {"face": "(3 3 1)", "terminations": ["Nb, with N at 0.51 Å beneath it as cut", "N, with Nb at 0.51 Å beneath it as cut"]}, "method": {"name": "r²SCAN on a slab", "program": "dft", "known_error": "In our r²SCAN tests, work functions were 0.2 eV too low on average and up to 0.7 (37 faces of 16 crystals), and five elements' mean surface energies within 21% of measurement; compounds' are untested."}, "notes": ["The surface stress is rough: in our test on one face of a metal, it went from 0.8 to 1.9 N/m with the mesh and the thickness.", "The cut breaks 42.4 Nb–Nb (3.12 Å) and 33.0 Nb–N (2.21 Å) bonds per nm², for the two new faces together.", "The slab's two sides differ, so its energy and stress are their means, and any pair of numbers is in the order of the terminations.", "The slab is bare and stoichiometric. A learned potential (PET-OMat) chose its cut and starting positions, from which r²SCAN relaxed it, with its middle held. A reconstruction may have been missed, and no other thickness was tried.", "The remaining notes are on the crystal's structure and ground state.", "A real form can lie above another if it is made at high pressure or temperature. DFT can also misrank two forms, as r²SCAN puts rutile above anatase, and hcp Co above bcc."], "caution": "Some of these results are doubtful; see the notes after them.", "values": {"mean_surface_energy_J_per_m2": 2.07, "work_function_eV": [4.15, 3.89], "mean_tensile_surface_stress_averaged_over_directions_N_per_m": 0.5, "outer_atoms_move_out_from_slab_middle_A": [{"Nb": -0.3}, {"N": -0.22}]}, "measured": ["Measured on NbN (Fm-3m): work function 4.72 eV (MOCVD film, few at.% C and O)."], "structure": {"cell": {"a": 4.411}, "sites": [["Nb", "4a", 0, 0, 0], ["N", "4b", 0.5, 0.5, 0.5]], "relaxed_in": "r²SCAN", "starting_structure": "a measured one from the Crystallography Open Database", "slab": {"atoms": 30, "thickness_A": 15.2, "surface_cell": {"a": 3.12, "b": 6.97, "gamma": 77.1}}}, "ground_state": {"method": "r²SCAN", "program": "dft", "energy_above_hull_meV_per_atom": 231, "magnetic_order": "none"}, "notes_on_the_results": {"notes": ["Relaxed in the learned potential, the crystal itself gains a little by distorting, which may have lowered this surface energy by up to 0.09 J/m².", "Another cut of this face, which the learned potential puts about as low or lower, wasn't calculated to the end or failed a check.", "The remaining notes are on the crystal's structure and ground state.", "The crystal lies 231 meV per atom above another structure of this formula, one built by analogy with a form of TaN, in space group P-62m.", "Another structure of this formula, one from the Materials Project in space group P-6m2, lies 225 meV per atom below the crystal."]}, "run_times": {"this_property": ["The learned potential PET-OMat, screening and relaxations of candidate slabs, 2 runs (at most 112 atoms): 38 s (7 faces) and 41 s (1 face) on 16 vCPUs (Intel Xeon).", "r²SCAN relaxation in a fixed cell, 2 runs (cell with vacuum): 3.1 min (30 atoms, 72 k-points, 6 steps) and 11 min (60 atoms, 36 k-points, 13 steps) on 16 vCPUs (AMD EPYC).", "r²SCAN single point, 4 runs: from 18 s (2 atoms, 9,360 k-points) to 95 s (60 atoms, 72 k-points, cell with vacuum) on 16 vCPUs, summing to 3.0 min.", "Together these used 4.8 vCPU-hours.", "These runs were for 2 cuts of its faces together."]}}